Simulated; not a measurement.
{"formula": "ZnAlON", "space_group": "Pmc2_1", "property": "second-order optical susceptibility", "method": {"name": "r²SCAN perturbation theory to third order, for the electrons at low frequency with the ions held", "program": "The DFT code, with our own scripts for the figures over directions", "known_error": "In our tests on 17 crystals with gaps over 1.5 eV in r²SCAN, a main entry was typically 15% from the one measured with infrared light and at worst 3 times it, in NaNO₂, and small entries were far rougher."}, "notes": ["The response has local fields but no excitons, and keeps r²SCAN's own gap, which is about 1.6 eV on its k-mesh, though a mesh can miss the band edges.", "d is half of χ⁽²⁾, in Voigt's notation with x, y and z along a, b and c. Symmetry, and Kleinman's at low frequency, gives the entries that aren't listed, and all change sign in the inverted crystal.", "A powder's d is Kurtz and Perry's root mean square over orientations, which ignores phase matching. The largest d is a size, without its sign.", "Miller's ratio is the powder's d over the cube of the mean linear susceptibility.", "r²SCAN can make the gap of an oxide of Zn far too narrow and the electrons' response too large, as in our tests it made ZnO's d₃₃ three times what Zu et al. (arXiv:2304.14532) measured.", "The remaining notes are on the crystal's structure and ground state.", "The gap of an oxide of Zn, Cd, In or tetravalent Sn in r²SCAN is often half the real one."], "structure": {"cell": {"a": 3.161, "b": 5.446, "c": 5.157}, "sites": [["Zn", "2a", 0, 0.1806, 0], ["Al", "2b", 0.5, 0.3437, 0.4848], ["O", "2a", 0, 0.1888, 0.5871], ["N", "2b", 0.5, 0.347, 0.1282]], "relaxed_in": "r²SCAN", "starting_structure": "a calculated one from the Open Quantum Materials Database"}, "values": {"powder_d_pm_per_V": 3.74, "largest_d_with_pump_and_harmonic_polarised_alike_pm_per_V": 6.75, "light_polarised_for_that_d": "at θ = 54° from z and φ = 0° from x", "d_pm_per_V": {"d31": -5.75, "d32": 0.67, "d33": -0.56}, "refractive_indices_for_light_polarised": {"along a": 2.048, "along b": 2.044, "along c": 2.056}, "miller_ratio_pm_per_V": 0.114}, "ground_state": {"method": "r²SCAN", "program": "dft", "energy_above_hull_meV_per_atom": 59, "magnetic_order": "none"}, "notes_on_the_results": {"notes": ["The remaining notes are on the crystal's structure and ground state.", "The crystal lies 59 meV per atom above another structure of this formula, one from OQMD in space group Pmc2_1 too but with its atoms arranged differently."]}, "run_times": {"this_property": ["r²SCAN DFPT Raman tensors and χ⁽²⁾ with their ground state (8 atoms, 175 k-points, 832-point k-mesh for the density and further k-points of its own for the field's response): 2.0 min on 16 vCPUs (Intel Xeon)."]}}